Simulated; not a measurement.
{"formula": "Cu6SnWS8", "space_group": "F-43m", "property": "surface energy and band edges", "of": {"face": "(1 1 0)", "termination": "half a plane of Cu4S4, with Cu2SnWS4 at 1.92 Å beneath it as cut"}, "method": {"name": "r²SCAN on a slab, with HSE06 for the band edges that are marked so", "program": "dft", "known_error": "In our tests on ten faces, ionisation energies were on average 0.4 eV off in HSE06 and 0.8 in r²SCAN, and up to 1.1 and 1.7 too low (MgO), and seven faces' affinities 0.3 and 0.4 eV off on average, and up to 0.9 and 1.2; the surface energy is untested."}, "notes": ["The cut leaves half of one plane on each side, and a face that ends in a whole plane can have very different values.", "The cut breaks 7.3 Cu–S (2.30 Å) bonds per nm², for the two new faces together.", "The slab is bare and stoichiometric. A learned potential (PET-OMat) chose its cut and starting positions, from which r²SCAN relaxed it, with its middle held. A reconstruction may have been missed.", "The values leave out spin–orbit coupling.", "The remaining notes are on the crystal's structure and ground state.", "r²SCAN puts Cu's and Ag's filled d levels too high, so such a compound's gap is typically 0.6 to 1.1 eV too narrow, and can close."], "caution": "The crystal's structure or ground state is in some doubt; see the notes after the results.", "structure": {"cell": {"a": 10.808}, "sites": [["Cu", "24f", 0.2515, 0, 0], ["Sn", "4c", 0.25, 0.25, 0.25], ["W", "4a", 0, 0, 0], ["S", "16e", 0.3803, 0.3803, 0.3803], ["S", "16e", 0.8795, 0.8795, 0.8795]], "relaxed_in": "r²SCAN", "starting_structure": "a calculated one from the Materials Cloud three-dimensional crystals database, as copied in the data set Massive Atomic Diversity", "slab": {"atoms": 80, "thickness_A": 19.1, "surface_cell": {"a": 7.64, "b": 10.81, "gamma": 90.0}}}, "values": {"surface_energy_J_per_m2": 0.38, "ionisation_energy_eV": 5.06, "electron_affinity_eV": 4.29, "ionisation_energy_hse06_eV": 5.65, "electron_affinity_hse06_eV": 4.05, "gap_at_face_eV": 0.77, "tensile_surface_stress_averaged_over_directions_N_per_m": -0.1, "outer_atoms_move_out_from_slab_middle_A": {"S": {"least": -0.05, "greatest": 0.19}, "Cu": -0.42}}, "ground_state": {"method": "r²SCAN", "program": "dft", "energy_above_hull_meV_per_atom": 0, "magnetic_order": "none"}, "notes_on_the_results": {"notes": ["The remaining notes are on the crystal's structure and ground state.", "Learned potentials relaxed some other structures of this formula and put them higher, and DFT didn't calculate them, so one may still be lower."]}, "run_times": {"this_property": ["The learned potential PET-OMat, first guess at the structure, which DFT may not use (16 atoms): 10 s on 4 vCPUs (AMD EPYC).", "The learned potential PET-OMat, screening and relaxations of candidate slabs, 5 runs (at most 128 atoms): from 75 s (1 face) to 5.2 min (7 faces) on 16 vCPUs, summing to 17 min.", "r²SCAN relaxation in a fixed cell, 2 runs (9 k-points, cell with vacuum, 5 steps): 72 s (48 atoms) and 2.7 min (80 atoms) on 16 vCPUs (Intel Xeon).", "r²SCAN single point, 19 runs: from 14 s (48 atoms, 6 k-points, cell with vacuum) to 16 min (128 atoms, 32 k-points, cell with vacuum) on 16 vCPUs, summing to 66 min.", "r²SCAN single point, 5 runs (16 atoms): from 43 s (96 k-points) to 2.5 min (176 k-points) on 4 vCPUs (Intel Xeon), summing to 7.1 min.", "r²SCAN single point with band energies (80 atoms, 12 k-points, bands at 14 k-points, cell with vacuum): 4.8 min on 16 vCPUs (Intel Xeon).", "r²SCAN single point with band energies (16 atoms, 4×4×4 k-mesh, bands at 1 k-point): 16 s on 4 vCPUs (Intel Xeon).", "HSE06 single point, 2 runs: 30 s (16 atoms, 4×4×4 k-mesh) and 3.4 min (48 atoms, 6 k-points, cell with vacuum) on 16 vCPUs.", "Together these used 26 vCPU-hours.", "These runs were for 7 cuts of its faces together."]}}